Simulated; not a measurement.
{"film": "amorphous In–Ga–Zn oxide (In:Ga:Zn = 2:3:1)", "defect": "one added F", "series": "Added F atoms in amorphous In–Ga–Zn oxide (In:Ga:Zn = 2:3:1), from site to site", "method": "Plane-wave PAW DFT in our DFT code, at the one k-point (¼, ¼, ¼) and at the film's own fixed lattice. r²SCAN found the structures, with the middle of a smooth cutoff at 330 eV in the searches and then at 540 eV. HSE06, DD-PBE0 and HISS are single points at those structures, at 510 eV. DD-PBE0 has 1/ε∞ = 0.282 of exact exchange, by the film's calculated ε∞, and HISS is a double range-separated hybrid. An even number of electrons was relaxed without spin, and then tested for a lower magnetic state in r²SCAN, but not in the hybrids. \"HSE06, relaxed\" is no single point, but has each structure converged again in HSE06. At each charge DFT relaxed starting structures about the site. Where a first round of those gave a form of the wanted sort, with an even number of electrons, a learned potential proposed more. The lowest form of that sort was taken, which needn't be the lowest in the cell. Where hops were searched, it then settled, step by step, into any lower minimum that it reaches with its charge kept, either over less than 0.2 eV or, if that minimum is no hop away, by a way no higher than its lowest hop. The film wasn't annealed about it. Only the ion F⁻ was searched, between the film's atoms or in the place of an O that it pushes out. The first starts lay within about 3.5 Å of the chosen O, and were followed wherever they relaxed to. A formation energy has the Fermi level at the same method's conduction edge, counts F from ½F₂ at rest, and has Kumagai and Oba's correction for a charge's images. The edges are from a 2×2×2 mesh through Γ. Electrons that spread over more than a quarter of the atoms are the band's, and give no value. Atoms' charges and spins, lengths and harmonic wavenumbers are r²SCAN's, the last with all but the defect's own atoms held. A free energy adds the ideal gases, those atoms' modes and an O₂'s spin states, less the chosen O's three modes for each O of the film that those atoms include or replace, and no other change in the film's vibrations or edges. To see whether the glass itself had relaxed, each of r²SCAN's forms was undone and relaxed, which can miss a gain. A form one hop away wasn't, and may include one. It's the end of a hop that was recorded, and others may end lower. In, Ga and Zn count as bonded to O, F or N within 2.65, 2.35 and 2.5 Å, and to Cl within 0.35 more. Two anions are bonded within 2.1 Å, or 2.3 with Cl. A metal's count of O leaves out an added O₂. Its bond to O is broken or made if it passes that length by 0.15 Å on both sides. Coordinates are in Å from the middle of the defect's anions, or from the O that has most of a lone hole, as are a form's distances to the chosen site and to other forms. The film's change leaves out any atom that is added or taken out, with its bonds.", "film's_making": "The film is modelled by 8 cubic, periodic and stoichiometric cells of 174 atoms, with no surface and no hydrogen of their own. A learned potential cooled each from a melt, at 10 K/ps from 1,900 to 700 K, at no pressure. r²SCAN relaxed the cells to zero pressure, though a cube keeps a shear stress of about 1 GPa, and aged them: it put a vacancy (neutral, and +2) or a proton at each O, or a hydride beside each metal atom, relaxed, undid that and relaxed again, and kept any form that was over 0.04 eV lower with no O–O or metal–metal bond. A wider search can still find lower ones. A sputtered or ALD film isn't made so, and its structure may differ.", "known_errors": "At 30 sites of ten such defects in three compositions, r²SCAN's search was repeated with up to twice the starts and other random shakes. Of their 55 forms, 51 kept their energy within 0.05 eV. The other four differed by 0.3 to 0.5 eV (20 to 35% of r²SCAN's mean gap), two each way, so a search can miss a lower form. In cells four times as large, relaxed again in r²SCAN at the lower cutoff and with no new search, 55 formation energies moved by 0.13 eV, and 39 levels by 0.12 (root mean squares; both about 9% of that gap). Those of charged added O, of two holes and of two trapped electrons moved by up to 0.5. At the same structures, 16 r²SCAN levels differed in VASP by 0.04 eV, and 47 formation energies by 0.08 (root mean squares; 3 and 6% of that gap).", "lab_check": "No energy or level of this defect in an amorphous film was compared with a measurement, so those and their trends with composition are unchecked. In crystals, the enthalpies of making ZnF₂ and GaF₃ from their metals' oxides and F₂, with O₂ given off, were compared with measured ones, at 298 K and with r²SCAN's harmonic modes. HSE06's were 2.5% off (0.05 eV for each F; a root mean square), within our bar of 0.2 eV, r²SCAN's and DD-PBE0's 3%, and HISS's 6%. HSE06's gap of amorphous InGaZnO₄ is 21% under measured ones, and DD-PBE0's and HISS's are 8 to 9% over.", "cell": {"atoms": "In24 Ga36 Zn12 O102", "side_Å": 13.03, "film's_density_g/cm³": 5.81}, "site": "cell 1, site 82, an O that was chosen at random, apart from its cell's others", "cell's_gap_eV": {"r²SCAN": 1.36, "HSE06": 2.52, "DD-PBE0": 3.54, "HISS": 3.45, "HSE06, relaxed": 2.57}, "calculated_static_permittivity_in_the_correction": 12.9, "charges": [{"charge": "−1", "starting_structures": "45", "it_is": "a fluoride ion", "its_anions": [{"atom": "F", "its_metals_(and_how_many_O_each_has)": "Zn at 2.10 Å (3 O), In at 2.18 Å (5 O), In at 2.55 Å (5 O), In at 2.63 Å (6 O)", "Bader_charge_e": -0.8}], "from_the_chosen_site_Å": 2.71, "film's_change": {"furthest_move": "O by 1.05 Å", "move_over_0.5_Å": "2 O", "bonds_broken": "1 Zn–O"}, "atoms_within_3.5_Å_xyz": "F 0.00 0.00 0.00; Zn -1.02 -1.56 0.96; In 1.84 0.55 1.03; In 0.58 1.17 -2.19; In -2.21 1.42 -0.16; O -1.96 -0.04 1.78; O -1.44 0.77 -2.09; O 2.01 1.70 -0.79; O 1.33 -0.95 -2.27; O 0.80 -0.20 2.76; O 2.35 -1.46 0.87; O -0.83 2.79 0.52; O -1.43 -2.50 -0.70; In 0.21 -2.67 -1.96; Ga -0.87 0.41 3.20", "its_own_atoms'_wavenumbers_cm⁻¹": [345, 294, 198], "formation_energy_eV": {"r²SCAN": -3.29, "DD-PBE0": -3.6, "HISS": -3.68, "HSE06, relaxed": -3.18}, "of_which_the_images'_correction_in_r²SCAN_eV": 0.11, "to_add_for_a_free_energy_eV": {"against": "1 bar of F₂", "100 °C": 0.32}}], "note_on_the_runs": "A run of rough relaxations has up to four, with the time of all and the steps of the longest.", "run_times": ["rough r²SCAN relaxations of a search, in our DFT code, 13 runs (174 to 175 atoms): 102 to 1,486 s each on 4 vCPUs (AMD EPYC, Intel Xeon).", "relaxations with a learned potential, and not DFT (175 atoms): 8 s on one shared H100.", "r²SCAN relaxation and single point, in our DFT code (175 atoms): 209 s on 8 vCPUs (AMD EPYC).", "single points in HSE06, DD-PBE0, HISS, with the search for lower states, in our DFT code (175 atoms): 42 s on one H100.", "HSE06 relaxation and single point, in our DFT code (175 atoms): 25 s on one H100.", "r²SCAN force constants by finite differences, in our DFT code, 2 runs (174 to 175 atoms): 170 to 236 s each on 8 vCPUs (AMD EPYC).", "the molecule F₂ in each method, with its modes, in our DFT code (2 atoms): 118 s on 8 vCPUs (AMD EPYC).", "rough r²SCAN relaxations of a search, in our DFT code (174 atoms): 13 s on one H200.", "r²SCAN relaxation and single point, in our DFT code (174 atoms): 17 s on one H200.", "single points in HSE06, DD-PBE0, HISS, with the search for lower states, in our DFT code (174 atoms): 57 s on one H200.", "HSE06 relaxation and single point, in our DFT code (174 atoms): 25 s on one H200.", "single points in r²SCAN, HSE06, DD-PBE0, HISS, with the search for lower states, in our DFT code (174 atoms): 138 s on one H200.", "single points in HSE06, with the search for lower states, in our DFT code (174 atoms): 40 s on one H200."]}